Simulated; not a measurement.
{"material": "amorphous B₆₂Ge₂₀Ti₁₈ oxide", "family": "silicate glasses and oxynitrides", "design": {"base": "B", "second": "Ge", "second_percent": 20, "third": "Ti", "third_percent": 18, "fourth": null, "fourth_percent": 0, "nitrogen": 0}, "nominal_atomic_percent": {"B": 23.05, "Ge": 7.43, "O": 62.83, "Ti": 6.69}, "method": "One cell of this glass, which learned potentials quenched from the melt and DFT then relaxed. One cell's values scatter about the glass's. Springs kept the hot anions from pairing. So fast a quench leaves more disorder than a real glass has, and the composition may really crystallise or unmix. VASP then calculated the cells in r²SCAN+rVV10 at one k-point, without spin. A cell counts as relaxed if no force is over 0.15 eV/Å. A learned potential proposes how the ions follow a strain or a field, and directions in which it slides are pinned. That can leave one cell's modulus a fifth too high. The moduli are Voigt's averages, an upper bound. Neighbours are counted within 1.32 times the cation's usual distance to its three nearest anions, and their means are over the cations. The mean bond length averages each kind of bond's median. The formation energy is from the elements' crystals and molecules, whose runs had their own cutoff and k-meshes, with no correction. The electrons' responses are plain r²SCAN's. The spectrum is of independent electrons on a finer mesh, with the empty bands raised by HSE06's shift. Tauc's line is fitted where α is 30,000 to 200,000 per cm, and no gap is given where it ends well below the cells' lowest transitions. The index is at 633 nm, from ε∞ in a finite field, with that spectrum's dispersion.", "check_against_measurements": {"summary": "Against measurements on dense films and bulk glasses of oxides and oxynitrides, this method's mean error, and its root-mean-square error in a change, were: density 1% low and 5% (45 cases); Young's modulus 18% low and 21% (29 cases); index 1% high and 3% (34 cases); dielectric constant κ 3% low and 37% (76 cases); Tauc gap 13% low and 23% (31 cases, and 1 with no value). Over amorphous materials of all sorts, they were 1% high and 2% for 50 bond lengths, and 1% high and 13% for 53 coordination numbers. No formation energy or thermal conductivity was compared.", "properties": {"density": {"bar": "met", "least_change_taken_as_resolved": "12%"}, "Young's modulus": {"bar": "missed, with an error in a change of 21% (23% among films), against a bar of 11% and 64% for predicting no change", "least_change_taken_as_resolved": "26%"}, "refractive index": {"bar": "missed, with an error in a change of 4.1% among films, against a bar of 3.5% and 19% for predicting no change", "least_change_taken_as_resolved": "7%"}, "dielectric constant κ": {"bar": "missed, with an error in a change of 37% (45% among films), against a bar of 15% and 90% for predicting no change", "least_change_taken_as_resolved": "57%"}, "Tauc gap": {"bar": "missed, with an error in a change of 23%, against a bar of 9% and 39% for predicting no change", "least_change_taken_as_resolved": "26%"}, "mean bond length": {"bar": "missed, with an error in a change of 2.7% among films, against a bar of 2% and 22% for predicting no change", "least_change_taken_as_resolved": "4%"}, "mean coordination number": {"bar": "missed, with an error in a change of 13% (15% among films), against a bar of 10% and 69% for predicting no change", "least_change_taken_as_resolved": "17%"}}}, "atoms_in_the_cell": {"B": 22, "Ge": 7, "O": 61, "Ti": 7}, "density_g_per_cm3": 2.633, "youngs_modulus_gpa": 32.2, "mean_coordination": 3.556, "mean_bond_length_angstrom": 1.57, "formation_energy_ev_per_atom": -2.494, "static_dielectric_constant": 5.445, "refractive_index": 1.653, "tauc_gap_ev": 4.896, "bulk_modulus_gpa": 24.172, "shear_modulus_gpa": 12.598, "electronic_dielectric_constant": 2.666, "hse06_gap_between_levels_at_gamma_ev": 5.048, "failures": [], "structure_from_the_learned_potential": {"cubic_cell_side_angstrom": 10.841, "positions_angstrom": {"B": [[5.399, 8.93, 3.343], [7.34, 0.744, 1.923], [7.431, 5.974, 0.604], [6.111, 6.961, 4.239], [5.457, 2.407, 1.946], [3.678, 1.802, 5.664], [2.6, 5.197, 0.634], [7.683, 5.291, 5.104], [0.206, 4.348, 8.076], [5.414, 0.155, 4.821], [3.004, 10.751, 7.169], [7.933, 7.627, 9.591], [2.005, 6.305, 5.595], [8.827, 3.076, 5.553], [5.757, 4.145, 0.25], [7.479, 3.453, 8.629], [10.708, 10.647, 9.106], [10.604, 0.263, 0.644], [3.83, 4.308, 9.556], [0.674, 6.66, 3.702], [9.213, 10.114, 2.417], [3.237, 3.447, 2.227]], "Ge": [[9.57, 7.396, 1.927], [6.692, 10.169, 10.23], [4.513, 6.465, 6.528], [1.25, 7.643, 0.015], [8.848, 5.967, 7.552], [5.041, 3.597, 7.247], [10.201, 10.38, 6.589]], "O": [[10.636, 9.342, 5.264], [10.393, 7.705, 0.406], [10.696, 3.839, 9.306], [0.137, 9.77, 8.086], [2.967, 10.139, 8.396], [4.024, 7.583, 7.765], [8.191, 6.418, 1.617], [1.798, 6.233, 0.916], [1.308, 7.861, 3.481], [6.188, 7.811, 3.187], [3.366, 4.661, 1.649], [3.437, 1.154, 6.924], [4.596, 2.877, 5.77], [5.886, 9.971, 4.073], [3.538, 0.538, 1.62], [10.328, 1.601, 0.569], [8.023, 2.815, 9.711], [5.078, 4.666, 10.031], [8.549, 7.469, 8.374], [1.721, 10.691, 3.62], [8.365, 6.193, 5.9], [5.488, 2.866, 0.662], [2.563, 9.853, 6.186], [1.558, 7.577, 9.149], [5.628, 5.236, 7.016], [8.312, 0.261, 2.749], [10.103, 3.203, 5.051], [6.731, 4.833, 0.882], [8.939, 8.821, 2.729], [3.112, 5.583, 5.924], [6.384, 1.568, 2.481], [3.7, 3.68, 8.368], [5.181, 9.543, 10.817], [2.1, 2.735, 2.369], [7.963, 4.614, 8.18], [6.114, 0.551, 5.907], [8.5, 10.308, 6.762], [7.355, 0.408, 0.6], [6.428, 2.778, 8.0], [7.858, 3.949, 5.138], [6.643, 0.138, 8.718], [4.191, 8.949, 2.733], [7.868, 8.871, 10.143], [0.295, 0.978, 6.286], [2.694, 4.682, 10.21], [1.162, 5.792, 4.647], [0.232, 10.395, 10.388], [10.384, 10.385, 1.766], [2.251, 8.917, 0.625], [1.023, 3.627, 7.262], [1.796, 7.562, 6.121], [2.438, 2.235, 4.959], [4.387, 2.801, 2.747], [6.764, 5.776, 4.229], [8.516, 2.121, 6.469], [5.266, 7.38, 5.254], [7.396, 6.524, 10.198], [10.54, 5.544, 7.631], [4.206, 0.791, 4.603], [10.398, 6.319, 3.023], [10.001, 0.954, 8.808]], "Ti": [[0.801, 2.6, 5.797], [7.345, 0.819, 7.153], [2.816, 1.199, 3.183], [3.774, 9.681, 1.119], [1.485, 9.215, 4.694], [2.419, 8.452, 7.799], [9.777, 2.411, 9.885]]}}, "structure_relaxed_by_dft": {"cubic_cell_side_angstrom": 10.907, "positions_angstrom": {"B": [[5.569, 8.99, 3.357], [7.391, 0.781, 1.902], [7.351, 6.176, 0.637], [6.124, 6.956, 4.303], [5.523, 2.464, 1.987], [3.726, 1.78, 5.669], [2.591, 5.211, 0.596], [7.699, 5.327, 5.252], [0.151, 4.282, 8.075], [5.538, 0.198, 4.821], [3.022, 10.786, 7.179], [7.974, 7.816, 9.712], [1.933, 6.324, 5.698], [8.957, 3.108, 5.642], [5.705, 4.283, 0.292], [7.475, 3.473, 8.718], [10.78, 10.587, 9.141], [10.684, 0.167, 0.605], [3.804, 4.309, 9.575], [0.66, 6.684, 3.763], [9.26, 10.137, 2.381], [3.242, 3.415, 2.22]], "Ge": [[9.645, 7.415, 1.932], [6.78, 10.363, 10.232], [4.463, 6.484, 6.565], [1.296, 7.712, 0.04], [8.808, 5.972, 7.745], [5.034, 3.609, 7.276], [10.289, 10.44, 6.611]], "O": [[10.705, 9.433, 5.246], [10.501, 7.746, 0.434], [10.756, 3.711, 9.29], [0.158, 9.747, 8.083], [2.932, 10.191, 8.416], [3.994, 7.643, 7.777], [8.325, 6.382, 1.547], [1.843, 6.28, 0.915], [1.333, 7.868, 3.539], [6.332, 7.84, 3.298], [3.335, 4.604, 1.589], [3.504, 1.106, 6.924], [4.605, 2.893, 5.788], [5.987, 10.012, 4.159], [3.6, 0.538, 1.604], [10.411, 1.503, 0.494], [8.073, 2.71, 9.688], [5.05, 4.639, 10.059], [8.673, 7.492, 8.575], [1.809, 10.686, 3.621], [8.263, 6.25, 6.116], [5.617, 2.987, 0.736], [2.568, 9.882, 6.2], [1.562, 7.636, 9.23], [5.592, 5.264, 7.066], [8.355, 0.227, 2.691], [10.181, 3.103, 5.008], [6.521, 5.134, 0.948], [8.963, 8.846, 2.692], [3.03, 5.593, 6.054], [6.428, 1.577, 2.502], [3.682, 3.66, 8.393], [5.254, 9.714, 10.752], [2.122, 2.675, 2.395], [7.86, 4.752, 8.541], [6.286, 0.716, 5.831], [8.582, 10.434, 6.759], [7.395, 0.537, 0.555], [6.468, 2.835, 7.991], [7.994, 4.004, 5.27], [6.723, 0.232, 8.696], [4.453, 9.044, 2.592], [8.017, 9.119, 10.135], [0.356, 0.959, 6.348], [2.674, 4.728, 10.219], [1.099, 5.817, 4.734], [0.248, 10.335, 10.423], [10.453, 10.388, 1.752], [2.338, 8.964, 0.645], [0.993, 3.633, 7.22], [1.727, 7.596, 6.194], [2.473, 2.176, 4.965], [4.409, 2.805, 2.753], [6.79, 5.772, 4.346], [8.69, 2.243, 6.674], [5.148, 7.341, 5.212], [7.231, 6.871, 10.375], [10.481, 5.461, 7.67], [4.294, 0.78, 4.61], [10.451, 6.362, 3.066], [10.051, 0.82, 8.848]], "Ti": [[0.831, 2.571, 5.782], [7.453, 0.906, 7.155], [2.884, 1.145, 3.188], [3.883, 9.769, 1.041], [1.498, 9.25, 4.722], [2.379, 8.49, 7.845], [9.822, 2.302, 9.885]]}}, "run_times": ["melt and quench on the learned potential PET-MAD-S 1.6 (with VASP's single points, to correct its pressure), 6 runs (97 to 102 atoms): 6,825 to 7,503 s each on 4 vCPUs (AMD EPYC).", "r²SCAN+rVV10 relaxation in VASP, 6 runs (97 to 102 atoms): 687 to 2,793 s each on 16 vCPUs (AMD EPYC, Intel Xeon).", "r²SCAN response to a field in VASP, 4 runs (97 to 102 atoms): 1,069 to 2,284 s each on 16 vCPUs (AMD EPYC, Intel Xeon).", "r²SCAN response to a field in VASP (again, by damped steps, as the Born charges had missed their sum rule), 2 runs (97 to 102 atoms): 1,536 to 2,725 s each on 16 vCPUs (AMD EPYC, Intel Xeon).", "r²SCAN+rVV10 force constants in VASP, 4 runs (97 to 102 atoms): 619 to 2,112 s each on 16 vCPUs (AMD EPYC).", "r²SCAN+rVV10 elastic constants in VASP, 6 runs (97 to 102 atoms): 1,884 to 2,644 s each on 16 vCPUs (AMD EPYC, Intel Xeon).", "HSE06 levels in VASP, 4 runs (97 to 102 atoms): 136 to 232 s each on 16 vCPUs (AMD EPYC).", "r²SCAN optical spectrum in VASP, 4 runs (97 to 102 atoms): 328 to 817 s each on 16 vCPUs (AMD EPYC)."]}